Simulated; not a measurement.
{"film": "amorphous In–Ga–Zn oxide (In:Ga:Zn = 3:1:1)", "defect": "an oxygen vacancy", "method": "Plane-wave PAW DFT in VASP 6.6.1, with the potentials In_d, Ga_d_GW, Zn, O and H, at 450 eV, in a periodic amorphous cell of about 72 metal atoms, made self-consistent at the one k-point (¼, ¼, ¼). Each run begins with a rough one in PBEsol, which in a charged cell gives a BRMIX warning, as it starts from neutral atoms. Every run is a single point at a structure that r²SCAN relaxed in our DFT code, in a cell that a learned potential had quenched. A defect's structure is a minimum from a search about one site. It needn't be the lowest there, nor its charge the stable one. The cell has one defect for about 100 O, and a uniform background cancels any charge. Its O are matched to the perfect film's by the least movement, which also names any vacant site, and a distance from the defect is from the nearest of that site and its H. The O K edge is the absorption of X-rays by one O's 1s electron, in the dipole approximation, as the mean of three polarisations. The cell is made self-consistent, without spin, with a whole 1s electron or half of one taken from that O and from the cell, in the meta-GGA r²SCAN or LAK. With that density held, the empty levels are found at four special k-points. A line's energy is its level, plus the cost in total energy of the whole hole in the same functional, plus one constant for each method, which puts crystalline ZnO's highest peak at 537.6 eV, the median of seven published spectra, which span 1.1 eV. Lines are Gaussians, 1 eV wide at half height, and there are no vibrations or excitations of a second electron. Everything is for 528 to 548 eV. The edge is where the cross-section first reaches 0.25 Mb, the mean energy is weighted by it, and a peak is a maximum that stands out by 3% of the highest. An initial-state shift is the depth of r²SCAN's 1s level with no hole, less the mean in the perfect cell. For that, the levels of the half of the atoms that lie furthest from the defect are aligned with the perfect cell's. The O is the hydroxyl's, or at a vacancy the one within 4 Å whose level the vacancy changes most, up or down. It's compared with the O at the same site of the perfect film. A film's spectrum would be the mean over all its O. The initial-state shifts aren't corrected for the charged defect's periodic images or background. In, Ga and Zn count as bonded to O within 2.65, 2.35 and 2.5 Å, and to H within 2.45, 2.2 and 2.25, and H to O within 1.3.", "film's_making": "The film is modelled by 8 cubic, periodic and stoichiometric cells of 168 atoms, with no surface and no hydrogen of their own. A learned potential cooled each from a melt, at 10 K/ps from 1,900 to 700 K, at no pressure. r²SCAN relaxed the cells to zero pressure, though a cube keeps a shear stress of about 1 GPa, and aged them: it put a vacancy (neutral, and +2) or a proton at each O, or a hydride beside each metal atom, relaxed, undid that and relaxed again, and kept any form that was over 0.04 eV lower with no O–O or metal–metal bond. A wider search can still find lower ones. A sputtered or ALD film isn't made so, and its structure may differ.", "known_errors": "At three sites in r²SCAN with a whole hole, a 3×3×3 mesh in place of the four k-points changed the cross-section by 1% on average, and moved the edge and peaks by at most 0.1 eV, though a faint peak can come or go. No larger cell was tried, and no second code has repeated a spectrum.", "lab_check": "Six measured peaks of crystalline β-Ga₂O₃, In₂O₃ and Mg(OH)₂ were compared with our nearest ones. On the scale that we had fixed beforehand, from the highest peaks of ZnO and MgO, r²SCAN's with a whole hole were 1.0 eV off on average, or 30% of the peaks' spacing, which misses our bar of 15%. That matched different peaks of MgO, so after seeing the spectra we set the scale here on ZnO alone. On it the miss is 0.5 eV (15%) with a whole hole in either functional, which is no fresh test. Half a hole does as well on the oxides, but gives no separate first peak in the hydroxide. The heights weren't checked, and we found no measured spectrum of a film like these or of a defect.", "series": "O K edges: oxygen vacancies in amorphous In–Ga–Zn oxide (In:Ga:Zn = 3:1:1)", "cell": {"name": "cell 1, site 95", "atoms_with_no_defect": "In42 Ga14 Zn14 O98", "side_Å": 13.01, "film's_density_g/cm³": 6.27}, "charge": "+2", "metals_about_the_vacant_site_in_the_perfect_film": "In2GaZn", "atoms_within_4_Å_of_the_defect_or_described_below,_by_their_numbers_in_this_cell,_xyz_in_Å": "the vacant site: 0.00 0.00 0.00; Zn 64: -1.09 -1.49 -0.92; O 89: 1.08 -1.76 -0.77; O 82: 1.17 0.52 1.88; O 77: -0.04 2.28 -0.55; In 18: 1.79 -1.21 1.02; O 144: -1.05 -0.04 -2.20; Ga 42: 0.13 1.34 -2.12; In 30: -0.29 1.90 1.84; O 105: -2.82 -0.62 -0.26; O 78: -1.82 0.37 2.62; O 142: 1.82 0.65 -2.58; Zn 69: 1.69 -1.26 -2.54; O 124: 0.34 -2.53 2.10; O 127: 3.42 0.03 0.19; In 25: -3.17 0.99 1.04; O 143: -1.05 -3.35 -0.56; In 9: 3.02 1.62 1.60; In 40: -1.35 -1.62 3.17; O 162: -2.08 2.89 1.37; In 20: -3.13 0.47 -2.24", "about_this_form": ["The film doesn't go back once this defect is undone, so its changes include a lasting rearrangement."], "O": "atom 89", "is": "the most changed O within 4 Å", "neighbours_(and_how_many_O_each_metal_has)": "Zn at 1.94 Å (4 O), In at 2.01 Å (5 O), In at 2.10 Å (6 O), Zn at 2.19 Å (4 O)", "from_the_defect_Å": 2.2, "in_the_perfect_film": "Zn at 1.91 Å (4 O), In at 2.02 Å (6 O), In at 2.03 Å (6 O)", "moved_from_there_Å": 1.07, "initial-state_shift_in_r²SCAN_eV": 0.34, "of_which_the_change_from_the_perfect_film_eV": 0.67, "absorption_in_the_perfect_film": {"cross-section_in_Mb_at_every_0.5_eV_from_528_eV": {"r²SCAN, whole hole": "0.00 0.00 0.00 0.00 0.01 0.04 0.11 0.24 0.43 0.63 0.75 0.83 0.89 0.75 0.62 0.66 0.70 0.70 0.68 0.63 0.58 0.56 0.56 0.58 0.59 0.56 0.54 0.50 0.45 0.42 0.43 0.43 0.45 0.45 0.41 0.38 0.40 0.41 0.39 0.36 0.33", "r²SCAN, half a hole": "0.00 0.00 0.00 0.01 0.03 0.08 0.15 0.27 0.45 0.61 0.74 0.89 0.95 0.81 0.72 0.73 0.75 0.82 0.84 0.76 0.70 0.66 0.66 0.68 0.68 0.69 0.69 0.64 0.59 0.56 0.53 0.52 0.53 0.49 0.45 0.45 0.48 0.48 0.45 0.40 0.39", "LAK, whole hole": "0.00 0.00 0.00 0.00 0.01 0.05 0.12 0.25 0.43 0.61 0.71 0.79 0.86 0.76 0.67 0.69 0.68 0.66 0.65 0.59 0.55 0.54 0.54 0.55 0.57 0.54 0.52 0.48 0.43 0.41 0.41 0.42 0.44 0.44 0.41 0.40 0.40 0.41 0.39 0.35 0.32"}, "peaks_in_eV_(and_Mb)": {"r²SCAN, whole hole": "533.9 (0.89), 536.0 (0.70), 539.9 (0.59), 544.2 (0.46)", "r²SCAN, half a hole": "533.9 (0.96), 536.8 (0.85), 540.7 (0.70), 546.3 (0.48)", "LAK, whole hole": "534.0 (0.86), 539.9 (0.57), 544.2 (0.45)"}, "edge_eV": {"r²SCAN, whole hole": 531.53, "r²SCAN, half a hole": 531.42, "LAK, whole hole": 531.51}, "mean_energy_eV": {"r²SCAN, whole hole": 538.73, "r²SCAN, half a hole": 538.87, "LAK, whole hole": 538.72}}, "absorption_with_the_defect": {"cross-section_in_Mb_at_every_0.5_eV_from_528_eV": {"r²SCAN, whole hole": "0.00 0.00 0.00 0.00 0.00 0.03 0.10 0.20 0.33 0.53 0.78 0.91 0.94 0.86 0.71 0.66 0.75 0.76 0.66 0.55 0.50 0.51 0.52 0.55 0.63 0.67 0.62 0.56 0.55 0.57 0.51 0.41 0.36 0.38 0.41 0.41 0.39 0.36 0.32 0.30 0.31", "r²SCAN, half a hole": "0.00 0.00 0.00 0.00 0.02 0.06 0.13 0.23 0.35 0.54 0.73 0.91 1.10 1.01 0.79 0.76 0.80 0.80 0.75 0.69 0.63 0.61 0.61 0.69 0.78 0.78 0.72 0.69 0.72 0.69 0.58 0.48 0.47 0.49 0.50 0.48 0.45 0.40 0.37 0.37 0.36", "LAK, whole hole": "0.00 0.00 0.00 0.00 0.01 0.04 0.12 0.21 0.36 0.59 0.81 0.90 0.88 0.78 0.67 0.69 0.75 0.71 0.60 0.50 0.47 0.49 0.49 0.51 0.60 0.64 0.60 0.53 0.53 0.54 0.49 0.40 0.36 0.38 0.40 0.40 0.38 0.35 0.31 0.30 0.31"}, "peaks_in_eV_(and_Mb)": {"r²SCAN, whole hole": "533.9 (0.94), 536.3 (0.77), 540.4 (0.67), 545.2 (0.41)", "r²SCAN, half a hole": "534.1 (1.11), 536.2 (0.81), 540.2 (0.79)", "LAK, whole hole": "533.6 (0.91), 536.0 (0.75), 540.4 (0.64), 545.1 (0.40)"}, "edge_eV": {"r²SCAN, whole hole": 531.73, "r²SCAN, half a hole": 531.61, "LAK, whole hole": 531.65}, "mean_energy_eV": {"r²SCAN, whole hole": 538.7, "r²SCAN, half a hole": 538.87, "LAK, whole hole": 538.64}}, "change_from_the_perfect_film_eV": {"edge": {"r²SCAN, whole hole": 0.2, "r²SCAN, half a hole": 0.19, "LAK, whole hole": 0.14}, "mean energy": {"r²SCAN, whole hole": -0.02, "r²SCAN, half a hole": -0.01, "LAK, whole hole": -0.08}}, "run_times": ["r²SCAN ground state, with core levels and field gradients, in VASP, 2 runs (167 to 168 atoms): 529 to 683 s each on 16 vCPUs (Intel Xeon).", "r²SCAN single point with a core hole, and its absorption at that density, in VASP, 2 runs (167 to 168 atoms): 2,016 to 2,056 s each on 16 vCPUs (AMD EPYC, Intel Xeon).", "r²SCAN single point with half a core hole, and its absorption at that density, in VASP, 2 runs (167 to 168 atoms): 2,044 to 2,534 s each on 16 vCPUs (AMD EPYC).", "LAK single point with a core hole, and its absorption at that density, in VASP, 2 runs (167 to 168 atoms): 2,611 to 3,256 s each on 16 vCPUs (AMD EPYC).", "LAK ground state, with core levels and field gradients, in VASP, 2 runs (167 to 168 atoms): 913 to 1,112 s each on 16 vCPUs (AMD EPYC, Intel Xeon)."]}